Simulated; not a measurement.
{"series": "Ions by the loss of CO from M(CO)3(SMe2), in the gas", "what_changes": "the central atom, M", "about": "These values are gathered from the members' own records, and the series may have further members that aren't given here. A pair of members is compared in the methods that have both. The methods disagree on it if two put it in opposite orders, each by more than any stated margin, and it's otherwise too close to tell if one is within that margin. Signs are counted likewise. A percentage is null where the mean size is within the margin. Agreement between methods doesn't show that they're right.", "quantities": [{"quantity": "the threshold at 0 K of dissociative ionisation, in eV", "methods_and_checks": ["A threshold is the least energy that an electron has to bring for the parts at rest, with no barrier or resonance calculated, and a negative one means that the step gives out energy. Single points in PySCF, in a triple-zeta basis with diffuse functions (quadruple zeta for CCSD(T)), on ωB97X-D3(BJ) structures, with a shared spin–orbit shift and, unless the value is vertical, zero-point energy. A member may never have been made. Each ion has the lowest form that any start reached. Other isomers weren't searched for, and may lie lower. The check that follows covers only the members that are marked as within it. On 16 measured thresholds of dissociative ionisation (of halomethanes, three hydrides and three carbonyls), ωB97M-V is off by a mean of 0.25 eV (2.1%), which passes the limit of 3% that was set beforehand, as do its trends."], "members": [{"member": "e⁻ + Fe(CO)3(SMe2) → Fe(CO)2(SMe2)⁺ + CO + 2 e⁻", "note": "The methods disagree on the spin of Fe(CO)3(SMe2): the singlet is lower in B2GP-PLYP-D3(BJ), by up to 1.73 eV. The relaxed Fe(CO)3(SMe2) is taken as the triplet in every method. ωB97M-V lies 0.50 eV outside the other functionals' range for this value, so the main value is unsure. In smaller compounds of transition metals where it did so, CCSD(T) usually lay towards the others. Its own record has more doubts.", "ωB97M-V": 7.04, "PBE0-D3(BJ)": 7.55, "r²SCAN-D4": 8.43, "B2GP-PLYP-D3(BJ)": 7.53}, {"member": "e⁻ + Ni(CO)3(SMe2) → Ni(CO)2(SMe2)⁺ + CO + 2 e⁻", "note": "ωB97M-V lies 0.37 eV outside the other functionals' range for this value, so the main value is unsure. In smaller compounds of transition metals where it did so, CCSD(T) usually lay towards the others. The double hybrid lies 1.28 eV outside the other functionals' range for this value. Either side may be wrong, as where one determinant describes a species badly.", "ωB97M-V": 7.49, "PBE0-D3(BJ)": 7.86, "r²SCAN-D4": 8.78, "B2GP-PLYP-D3(BJ)": 10.06}, {"member": "e⁻ + Pt(CO)3(SMe2) → Pt(CO)2(SMe2)⁺ + CO + 2 e⁻", "ωB97M-V": 7.93, "PBE0-D3(BJ)": 8.16, "r²SCAN-D4": 8.32, "B2GP-PLYP-D3(BJ)": 8.29}], "agreement": {"margin": 0.05, "all methods": {"on_each_member's_sign": {"agree": 3, "disagree": 0}, "on_each_pair's_order": {"agree": 1, "disagree": 2}}, "PBE0-D3(BJ) against ωB97M-V": {"on_each_member's_sign": {"agree": 3, "disagree": 0}, "on_each_pair's_order": {"agree": 3, "disagree": 0}, "mean_difference": 0.37, "mean_absolute_difference_as_percent_of_the_mean_size": 4.9, "mean_absolute_difference_in_changes_between_members_as_percent_of_their_mean_size": 31.5}, "r²SCAN-D4 against ωB97M-V": {"on_each_member's_sign": {"agree": 3, "disagree": 0}, "on_each_pair's_order": {"agree": 1, "disagree": 2}, "mean_difference": 1.02, "mean_absolute_difference_as_percent_of_the_mean_size": 13.7, "mean_absolute_difference_in_changes_between_members_as_percent_of_their_mean_size": 112.4}, "B2GP-PLYP-D3(BJ) against ωB97M-V": {"on_each_member's_sign": {"agree": 3, "disagree": 0}, "on_each_pair's_order": {"agree": 2, "disagree": 1}, "mean_difference": 1.14, "mean_absolute_difference_as_percent_of_the_mean_size": 15.2, "mean_absolute_difference_in_changes_between_members_as_percent_of_their_mean_size": 248.3}}}, {"quantity": "the threshold at 0 K of dissociative attachment, with the electron on what remains, in eV", "methods_and_checks": ["A threshold is the least energy that an electron has to bring for the parts at rest, with no barrier or resonance calculated, and a negative one means that the step gives out energy. Single points in PySCF, in a triple-zeta basis with diffuse functions (quadruple zeta for CCSD(T)), on ωB97X-D3(BJ) structures, with a shared spin–orbit shift and, unless the value is vertical, zero-point energy. A member may never have been made. Each ion has the lowest form that any start reached. Other isomers weren't searched for, and may lie lower. Thresholds of attachment aren't checked against measurements."], "members": [{"member": "e⁻ + Fe(CO)3(SMe2) → Fe(CO)2(SMe2)⁻ (rearranged) + CO", "note": "Fe(CO)2(SMe2)⁻ has 1 stretched or broken C–S bond (3.14 Å) and 1 new Fe–C contact at a bonding distance (2.05 Å). So this value isn't comparable with an intact ion's. That form came from a start with a ligand already split, which anions with most other ligands didn't have. The methods disagree on the spin of Fe(CO)3(SMe2): the singlet is lower in B2GP-PLYP-D3(BJ), by up to 1.73 eV. The relaxed Fe(CO)3(SMe2) is taken as the triplet in every method. In the reference determinant of B2GP-PLYP-D3(BJ), Fe(CO)3(SMe2) is a mixture of spins (⟨S²⟩ is 2.72, against 2.00 for a pure triplet), which makes B2GP-PLYP-D3(BJ) less sure. Its own record has more doubts.", "ωB97M-V": -0.87, "PBE0-D3(BJ)": -0.6, "r²SCAN-D4": -0.64, "B2GP-PLYP-D3(BJ)": -0.48}, {"member": "e⁻ + Ni(CO)3(SMe2) → Ni(CO)2(SMe2)⁻ (rearranged) + CO", "note": "Ni(CO)2(SMe2)⁻ has 1 stretched or broken C–S bond (3.90 Å) and 1 new Ni–C contact at a bonding distance (2.05 Å). So this value isn't comparable with an intact ion's. That form came from a start with a ligand already split, which anions with most other ligands didn't have. The methods disagree on the form of Ni(CO)2(SMe2)⁻: another is lower in PBE0-D3(BJ), by up to 0.11 eV. The double hybrid lies 2.00 eV outside the other functionals' range for this value. Either side may be wrong, as where one determinant describes a species badly.", "ωB97M-V": -0.05, "r²SCAN-D4": 0.28, "B2GP-PLYP-D3(BJ)": 2.28}, {"member": "e⁻ + Pt(CO)3(SMe2) → Pt(CO)2(SMe2)⁻ (rearranged) + CO", "note": "Pt(CO)2(SMe2)⁻ has 1 stretched or broken C–S bond (3.79 Å) and 1 new C–C contact at a bonding distance (1.53 Å). So this value isn't comparable with an intact ion's. That form came from a start with a ligand already split, which anions with most other ligands didn't have.", "ωB97M-V": -0.46, "PBE0-D3(BJ)": -0.5, "r²SCAN-D4": -0.53, "B2GP-PLYP-D3(BJ)": -0.31}]}]}